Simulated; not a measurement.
{"formula": "YMoN3", "space_group": "P2_1/m", "property": "Seebeck coefficient against doping and temperature", "of": {"carriers": "holes"}, "method": {"name": "Boltzmann equation at a constant relaxation time, on HSE06's bands with spin–orbit coupling, as our own script fitted them to its levels and r²SCAN's", "program": "The DFT code and BoltzTraP2 26.3.1", "known_error": "In our only tests with gaps over 1 eV in r²SCAN, on three oxides and TiCoSb, whose gaps reach 2.2 eV, it fell short of all 14 measured coefficients, typically by a third."}, "notes": ["BoltzTraP2 interpolated the bands from 518 k-points that symmetry leaves distinct, and misses further points near the edges by about 1 meV.", "Each mass is that of one parabolic band with as many holes and the same conductivity or Seebeck coefficient.", "The values without an axis are for grains of all orientations side by side. In so low a symmetry the axes are the conductivity's principal ones, which are found anew at each doping and temperature.", "While one sign of carrier conducts, the coefficient depends on how the relaxation time changes with energy, and not on its length. The second set of values has scattering in proportion to the density of states, which in doped crystals missed measurements by more, nearly always falling short, and sometimes had the wrong sign.", "Doping only moves the Fermi level in the static crystal's bands, which is crude at 10²¹ per cm³. Phonon drag and polarons are left out, and whether the crystal can be so doped or so heated isn't calculated.", "The remaining notes are on the crystal's structure and ground state.", "The gap in r²SCAN is typically 20 to 30% too narrow, by our tests."], "caution": "Some of these results are doubtful; see the notes after them.", "values": {"net_doping_per_cm3": [1e+18, 1e+19, 1e+20, 1e+21], "seebeck_coefficient_microvolt_per_K": {"300 K": [606, 409, 222, 90], "600 K": [717, 518, 324, 148], "900 K": [768, 569, 372, 182]}, "seebeck_coefficient_with_scattering_by_density_of_states_microvolt_per_K": {"300 K": [528, 331, 146, 30], "600 K": [636, 438, 245, 92], "900 K": [704, 505, 310, 136]}, "seebeck_coefficient_by_axis_microvolt_per_K": {"best conducting": {"300 K": [602, 405, 218, 83], "600 K": [708, 510, 315, 140], "900 K": [760, 561, 364, 175]}, "second": {"300 K": [608, 411, 224, 93], "600 K": [721, 523, 328, 152], "900 K": [771, 573, 376, 185]}, "third": {"300 K": [643, 447, 267, 132], "600 K": [770, 572, 376, 186], "900 K": [808, 610, 411, 213]}}, "conductivity_over_relaxation_time_1e18_per_ohm_m_s": {"300 K": [0.032, 0.32, 3.1, 24], "600 K": [0.025, 0.25, 2.5, 21], "900 K": [0.021, 0.21, 2.0, 18]}, "conductivity_over_relaxation_time_by_axis_1e18_per_ohm_m_s": {"best conducting": {"300 K": [0.066, 0.65, 6.3, 46], "600 K": [0.049, 0.48, 4.7, 39], "900 K": [0.039, 0.38, 3.8, 33]}, "second": {"300 K": [0.026, 0.26, 2.6, 20], "600 K": [0.021, 0.21, 2.1, 18], "900 K": [0.018, 0.18, 1.7, 16]}, "third": {"300 K": [0.0049, 0.049, 0.5, 6.2], "600 K": [0.0058, 0.058, 0.59, 6.3], "900 K": [0.006, 0.06, 0.6, 6.1]}}, "fermi_level_below_the_valence_band_top_eV": {"300 K": [-0.11, -0.05, 0.01, 0.12], "600 K": [-0.3, -0.18, -0.06, 0.09], "900 K": [-0.51, -0.33, -0.15, 0.05]}, "conductivity_mass_in_electron_masses": {"300 K": [0.87, 0.87, 0.9, 1.2], "600 K": [1.1, 1.1, 1.1, 1.3], "900 K": [1.4, 1.4, 1.4, 1.5]}, "seebeck_mass_in_electron_masses": {"300 K": [2.4, 2.4, 2.5, 3.2], "600 K": [2.8, 2.8, 2.9, 3.0], "900 K": [2.8, 2.8, 2.8, 2.7]}, "highest_power_factor_over_relaxation_time_1e10_W_per_m_K2_s": {"300 K": 20, "600 K": 46, "900 K": 61}, "doping_at_that_power_factor_per_cm3": {"300 K": 6e+20, "600 K": 9e+20, "900 K": 1e+21}, "seebeck_coefficient_at_that_power_factor_microvolt_per_K": {"300 K": 114, "600 K": 159, "900 K": 182}, "gap_of_these_bands_eV": 2.23}, "structure": {"cell": {"a": 5.565, "b": 3.661, "c": 8.011, "beta": 109.86}, "sites": [["Y", "2e", 0.2186, 0.25, 0.1839], ["Mo", "2e", 0.1603, 0.25, 0.6749], ["N", "2e", 0.0766, 0.25, 0.8789], ["N", "2e", 0.497, 0.25, 0.7317], ["N", "2e", 0.9938, 0.25, 0.3905]], "relaxed_in": "r²SCAN", "starting_structure": "a calculated one from the Alexandria database"}, "ground_state": {"method": "r²SCAN", "program": "dft", "energy_above_hull_meV_per_atom": 17, "magnetic_order": "none"}, "notes_on_the_results": {"notes": ["The bands are r²SCAN's, corrected by a fit to HSE06's own levels at 53 k-points. Near the edges the fit misses a point that is left out of it by about 2 meV, on average.", "The bands have a gap of 2.23 eV, against a gap of 1.52 eV in r²SCAN with spin–orbit coupling.", "Within 0.3 eV of their top, the valence bands have maxima at a point near k = (0.5, 0.27, −0.5) (2 valleys) and at Γ (one valley, 0.08 eV lower). Here k is in the reciprocal axes of the conventional cell. Valleys with a barrier of under 15 meV between them count as one.", "The highest power factor is sought among the dopings of 10¹⁷ to 10²¹ per cm³ that give the coefficient the carriers' own sign, and leave the Fermi level within 0.5 eV of the gap. At 900 K it is still rising at one of those limits.", "The remaining notes are on the crystal's structure and ground state.", "The crystal lies 17 meV per atom above another structure of this formula, one from the Materials Project in space group C2/c."]}, "run_times": {"this_property": ["r²SCAN+SOC single point with band energies, 8 runs (10 atoms, 60 k-points): from 8 s (bands at 4 k-points) to 23 s (bands at 127 k-points) on 16 vCPUs, summing to 2.0 min.", "Gaussian-process model of a hybrid's correction to the bands, 3 runs: 2 s each on 4 vCPUs (AMD EPYC), summing to 6 s.", "HSE06+SOC single point with band energies, 2 runs (10 atoms, 36 k-points, light settings): 53 s (bands at 16 k-points) and 59 s (bands at 21 k-points) on 16 vCPUs (AMD EPYC).", "BoltzTraP2, band interpolation and Boltzmann transport (10 atoms, 8 bands, 518 irreducible k-points): 7 s on 4 vCPUs (AMD EPYC).", "BoltzTraP2, band interpolation and search for valleys (10 atoms, 8 bands, 518 irreducible k-points): 5 s on 4 vCPUs (AMD EPYC).", "Together these used 64 vCPU-minutes."]}}